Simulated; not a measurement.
{"formula": "GdCo9Si2", "space_group": "I4_1/amd", "property": "magnetic ground state among collinear orders", "method": {"name": "r²SCAN", "program": "dft", "known_error": "On metals of V to Ni other than oxides and halides in our tests, it told rightly whether a magnet has a net moment or is an antiferromagnet in 82 of 96, made strong magnets' net moments 14% too large on average, and gave moments to 13 of 22 that have no magnetic order. Its competing phases and elements may have used any of our builds. Put on one zero, their energies agreed within 0.13 meV per atom in nine of ten, but about one magnetic run in fifty ended in another state."}, "notes": ["The moments are spins alone, and a site's is that within a sphere whose radius is about 0.4 of its atom's shortest bond.", "A label such as Co1 counts that element's sites, in the structure's order.", "Moments that are too large can reverse the polarisation's sign, as they do in iron.", "r²SCAN puts the magnetic metals Cr, Fe and Co too low in energy beside many of their compounds, so one that has been made can seem unstable, most of all where that element is among its competing phases.", "In our tests r²SCAN made most magnetic metals' net moments too large, a few by over half. A weak moment can be several times too large, and even a large one may not be real."], "caution": "Some of these results are doubtful; see the notes after them.", "structure": {"origin_choice": 2, "cell": {"a": 9.539, "c": 6.472}, "sites": [["Gd", "4a", 0, 0.75, 0.125], ["Co", "4b", 0, 0.25, 0.375], ["Co", "32i", 0.1221, 0.0415, 0.1914], ["Si", "8d", 0, 0, 0.5]], "relaxed_in": "r²SCAN", "starting_structure": "a calculated one from the Open Quantum Materials Database"}, "values": {"magnetic_order": "ferrimagnetic", "kind_of_order_is_decided_in_this_method": true, "net_moment_μB_per_formula_unit": 5.46, "magnetisation_T": 0.43, "site_moments_μB": {"Gd": -7.25, "Co1": 1.56, "Co2": 1.59, "Si": -0.08}, "spin_polarisation_at_fermi_level_percent": -32, "list_of_orders": [{"order": "the ground state's order (spins opposed in none of the Co2–Co2 pairs at 2.32 Å, none at 2.44 Å, none of the Gd–Gd pairs at 5.04 Å and all of the Co2–Gd pairs at 3.05 Å)", "energy_meV_per_magnetic_atom": -19.3}, {"order": "spins opposed in none of the Co2–Co2 pairs at 2.32 Å, none at 2.44 Å, all of the Gd–Gd pairs at 5.04 Å and half of the Co2–Gd pairs at 3.05 Å", "energy_meV_per_magnetic_atom": -9.9}, {"order": "parallel spins", "energy_meV_per_magnetic_atom": 0}, {"order": "spins opposed in all of the Co2–Co2 pairs at 2.32 Å, none at 2.44 Å, all of the Gd–Gd pairs at 5.04 Å and half of the Co2–Gd pairs at 3.05 Å", "energy_meV_per_magnetic_atom": 121}]}, "measured": ["Measured: saturation moment per atom 0.15 μB."], "ground_state": {"method": "r²SCAN", "program": "dft", "energy_above_hull_meV_per_atom": 91}, "notes_on_the_results": {"notes": ["By their coarse meshes of k-points, the list's energies can be several meV off.", "The polarisation is averaged over about 0.1 eV, and is negative since it favours the minority spin.", "Spins are parallel out to 2.65 Å, and opposed in all of the Co2–Gd pairs at 3.05 Å and in all at 3.08 Å.", "This is the lowest state found from 81 collinear starts. The list's distances and energies, per Gd or Co atom, are from rougher runs with fewer k-points, on the structure relaxed from parallel spins. With the two compared states relaxed and with the full k-points, this state lies 19.4 meV per Gd or Co atom below parallel spins. The list leaves out further states, from +34 up."]}}